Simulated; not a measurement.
{"formula": "Ba2LaTaO6", "space_group": "C2/m", "property": "elastic stiffness", "method": {"name": "r²SCAN, from the stresses under strains of about 1% with the atoms relaxed, at 0 K", "program": "dft", "known_error": "In our tests of r²SCAN on semiconductors and insulators without moments, the bulk modulus was typically 6% from the measured one (167 crystals), and the shear modulus 4%, mostly too high (57)."}, "notes": ["The constants are the independent ones, in Voigt's notation, with x along a and y in the plane of a and b.", "The first three moduli are a polycrystal's, as Hill's means of Reuss's and Voigt's bounds, and they give the sound speeds and the Debye temperature. The hydrostatic bulk modulus is a single crystal's, in the limit of zero pressure. The minimum conductivity is Cahill's estimate of what vibrations alone would carry in the same solid fully disordered, at high temperature, and isn't the crystal's.", "An elastically stable crystal can still have unstable vibrations.", "The values leave out spin–orbit coupling.", "The remaining notes are on the crystal's structure and ground state.", "In a wide-gap oxide of Ti, V, Nb, Ta, Mo or W, the gap in r²SCAN is typically 0 to 15% below the measured edge of absorption, by our tests."], "structure": {"cell": {"a": 10.533, "b": 6.095, "c": 6.169, "beta": 125.15}, "sites": [["Ba", "4i", 0.2479, 0, 0.7412], ["La", "2a", 0, 0, 0], ["Ta", "2d", 0, 0.5, 0.5], ["O", "4i", 0.2738, 0, 0.2024], ["O", "8j", 0.0394, 0.269, 0.3145]], "relaxed_in": "r²SCAN", "starting_structure": "a calculated one from the Materials Project"}, "values": {"bulk_modulus_GPa": 132, "shear_modulus_GPa": 45.3, "young_modulus_GPa": 122, "poisson_ratio": 0.35, "elastically_stable": true, "elastic_constants_GPa": {"C11": 216, "C12": 72.8, "C13": 101, "C22": 204, "C23": 108, "C33": 207, "C44": 35.9, "C55": 66.1, "C66": 29.7, "C15": 9.0, "C25": -16.6, "C35": -14.5, "C46": -10.1}, "density_g_per_cm3": 7.08, "hydrostatic_bulk_modulus_GPa": 131, "bulk_modulus_bounds_GPa": [131, 132], "shear_modulus_bounds_GPa": [41.3, 49.4], "universal_anisotropy_index": 1.0, "bulk_over_shear_modulus": 2.9, "young_moduli_along_x_y_z_GPa": [160, 143, 128], "linear_compressibilities_along_x_y_z_per_TPa": [2.63, 2.93, 2.07], "longitudinal_sound_speed_km_per_s": 5.21, "transverse_sound_speed_km_per_s": 2.53, "mean_sound_speed_km_per_s": 2.84, "debye_temperature_K": 335, "minimum_lattice_thermal_conductivity_W_per_m_K": 0.89}, "ground_state": {"method": "r²SCAN", "program": "dft", "energy_above_hull_meV_per_atom": 0, "magnetic_order": "none"}, "run_times": {"this_property": ["r²SCAN relaxation in a fixed cell for the elastic constants, 9 runs (10 atoms, 5×5×5 k-mesh): from 11 s (5 steps) to 47 s (6 steps) on 16 vCPUs, summing to 3.6 min."]}}